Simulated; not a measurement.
{"formula": "NiCr2Ti3(PO4)6", "space_group": "P1", "property": "relaxed structure and formation energy", "method": {"name": "r²SCAN+U (U = 2.4 eV on Ni, 1 eV on Cr and 1.4 eV on Ti)", "program": "dft", "known_error": "On oxides and halides with a U in our tests, it missed measured formation enthalpies by 0.03 eV per atom and volumes by 1% on average. Its competing phases and elements may have used any of our builds. Put on one zero, their energies agreed within 0.13 meV per atom in nine of ten, but about one magnetic run in fifty ended in another state."}, "notes": ["A learned potential took the relaxation's first steps, and DFT finished it. No distortion of lower symmetry was looked for, except any that an order of spins or orbitals brings, so the crystal may be unstable against one.", "The hull is built from a list of measured and predicted phases of these elements, in the same method. Most of those were relaxed by a learned potential and then loosely by DFT, which in a few left the potential's cell as it was.", "The energies of the metals with a U, and of O₂, F₂ and Cl₂, each have a shift that is fitted to measured formation enthalpies.", "A label such as Cr1 counts that element's sites, in the structure's order.", "The formation energy is relative to Ni's fitted energy, Cr's fitted energy, Ti's fitted energy, black P (measured enthalpies usually start from red P or else from white P, which lies higher) and O₂'s fitted energy.", "In our tests on oxides, the gap in r²SCAN with a U missed measured ones by 0.5 eV on average, and was about as often too wide as too narrow.", "r²SCAN+U can choose the wrong magnetic order, or give one to a crystal that really has none.", "With a U, an order of the d orbitals can distort a crystal far more than it really does."], "caution": "Some of these results are doubtful; see the notes after them.", "values": {"formation_energy_eV_per_atom": -2.584, "energy_above_hull_meV_per_atom": 51, "band_gap_eV": 0.67, "gap_is_direct": true, "least_direct_gap_eV": 0.67, "density_g_per_cm3": 3.3, "volume_Å3_per_atom": 12.25, "magnetic_order": "ferromagnetic", "kind_of_order_is_decided_in_this_method": false, "net_moment_μB_per_formula_unit": 10.0, "dimensions_of_bonding": 3, "is_polar": true, "nearest_neighbours_Å": {"P–O": 1.48, "Ti–O": 1.86, "Ni–O": 1.97, "Cr–O": 2.07}, "neighbours": {"Ni": "6 O at 1.97 to 2.18 Å [NiO₆ octahedron, uneven bonds, angles 76 to 101°]", "Cr1": "6 O at 2.07 to 2.44 Å", "Cr2": "6 O at 2.12 to 2.45 Å", "Ti1 and Ti2": "6 O at 1.86 to 2.10 Å [TiO₆ octahedron, uneven bonds, angles 75 to 99°]", "Ti3": "6 O at 1.86 to 2.14 Å [TiO₆ octahedron, uneven bonds, angles 73 to 99°]", "P1, P2, P3, P4, P5 and P6": "4 O at 1.48 to 1.57 Å", "O1, O4, O8, O9, O12, O13, O16, O17 and O21": "1 P at 1.53 to 1.55 Å and 1 Ti at 1.86 to 1.90 Å (P–O–Ti 153 to 157°)", "O2, O14 and O18": "1 P at 1.54 to 1.55 Å, 1 Ti at 1.94 to 1.98 Å (P–O–Ti 135 to 143°) and 1 Cr at 2.39 to 2.45 Å", "O3, O7 and O22": "1 P at 1.50 to 1.52 Å, 1 Cr at 2.07 to 2.29 Å and 1 Ni at 2.03 to 2.18 Å", "O5, O20 and O24": "1 P at 1.48 Å and 1 Ni at 1.97 to 1.99 Å (P–O–Ni 149 to 150°)", "O6, O10, O11, O15, O19 and O23": "1 P at 1.55 to 1.57 Å, 1 Ti at 2.03 to 2.14 Å and 1 Cr at 2.11 to 2.16 Å"}, "shortest_distances_of_other_pairs_Å": {"Ni–Cr": 2.91, "Cr–Ti": 3.01}, "lowest_mixture_of_other_formulas": [{"formula": "Ti2O(PO4)2", "space_group": "C2/m", "share_of_atoms": 0.361, "formation_energy_eV_per_atom": -2.893, "structure_is_by_analogy": true}, {"formula": "CrPO4", "space_group": "Imma", "share_of_atoms": 0.333, "formation_energy_eV_per_atom": -2.47, "structure_is_from": "the Materials Project"}, {"formula": "TiP2O7", "space_group": "P2_1/c", "share_of_atoms": 0.278, "formation_energy_eV_per_atom": -2.761, "structure_is_by_analogy": true}, {"formula": "Ni", "share_of_atoms": 0.028}], "energy_above_that_mixture_meV_per_atom": 51}, "structure": {"cell": {"a": 8.435, "b": 8.438, "c": 8.571, "alpha": 118.34, "beta": 91.58, "gamma": 119.26}, "sites": [["Ni", "1a", 0, 0, 0], ["Cr", "1a", 0.1424, 0.7234, 0.8641], ["Cr", "1a", 0.6401, 0.7192, 0.358], ["Ti", "1a", 0.2821, 0.4268, 0.7126], ["Ti", "1a", 0.4952, 0.0076, 0.5041], ["Ti", "1a", 0.7852, 0.4214, 0.2092], ["P", "1a", 0.0945, 0.9212, 0.6046], ["P", "1a", 0.1869, 0.5045, 0.106], ["P", "1a", 0.3948, 0.2308, 0.3215], ["P", "1a", 0.5922, 0.9218, 0.8207], ["P", "1a", 0.6907, 0.5049, 0.8946], ["P", "1a", 0.8894, 0.1967, 0.3911], ["O", "1a", 0.0228, 0.5207, 0.1715], ["O", "1a", 0.0551, 0.3798, 0.5827], ["O", "1a", 0.0982, 0.8878, 0.7633], ["O", "1a", 0.1377, 0.1469, 0.671], ["O", "1a", 0.162, 0.2964, 0.0509], ["O", "1a", 0.1895, 0.538, 0.9418], ["O", "1a", 0.2343, 0.0458, 0.1361], ["O", "1a", 0.249, 0.9049, 0.522], ["O", "1a", 0.3386, 0.3504, 0.4852], ["O", "1a", 0.3842, 0.6982, 0.2697], ["O", "1a", 0.3937, 0.7466, 0.811], ["O", "1a", 0.4779, 0.1323, 0.3789], ["O", "1a", 0.5246, 0.5244, 0.8538], ["O", "1a", 0.5526, 0.8917, 0.6287], ["O", "1a", 0.5565, 0.4111, 0.3019], ["O", "1a", 0.634, 0.2762, 0.7395], ["O", "1a", 0.6369, 0.1441, 0.9835], ["O", "1a", 0.7081, 0.5321, 0.0859], ["O", "1a", 0.7288, 0.0342, 0.4295], ["O", "1a", 0.7492, 0.8934, 0.8451], ["O", "1a", 0.8251, 0.32, 0.3494], ["O", "1a", 0.8831, 0.6713, 0.9005], ["O", "1a", 0.897, 0.7467, 0.4428], ["O", "1a", 0.9368, 0.0675, 0.236]], "relaxed_in": "r²SCAN+U (U = 2.4 eV on Ni, 1 eV on Cr and 1.4 eV on Ti)", "before_relaxation": {"source": "a calculated one from the Materials Project", "space_group": "R3", "cell": {"a": 8.633, "c": 21.091}, "sites": [["Ni", "3a", 0, 0, 0], ["Cr", "3a", 0, 0, 0.1412], ["Cr", "3a", 0, 0, 0.6428], ["Ti", "3a", 0, 0, 0.2883], ["Ti", "3a", 0, 0, 0.4985], ["Ti", "3a", 0, 0, 0.7902], ["P", "9b", 0, 0.7061, 0.3941], ["P", "9b", 0.001, 0.2938, 0.895], ["O", "9b", 0.0008, 0.1889, 0.8346], ["O", "9b", 0.0101, 0.818, 0.4527], ["O", "9b", 0.0128, 0.1806, 0.562], ["O", "9b", 0.022, 0.8332, 0.0688], ["O", "9b", 0.1317, 0.4638, 0.6216], ["O", "9b", 0.1445, 0.6676, 0.0008], ["O", "9b", 0.1706, 0.485, 0.8871], ["O", "9b", 0.1714, 0.6903, 0.3889]]}}, "notes_on_the_results": {"notes": ["Another state ties with parallel spins, which are shown by convention.", "The lowest orders that were compared lie within 1 meV per magnetic atom of each other, so in this method the crystal would order only below about 10 K, if at all, unless other pairs of spins couple more strongly.", "The crystal's relaxation began in space group R3 with 36 atoms in the primitive cell, and didn't keep that symmetry.", "Through its 6 O, Ni shares a face with 1 Cr, and corners with 6 P. Through its 6 O, Cr1 shares faces with 1 Ni and 1 Ti, and corners with 6 P. Through its 6 O, Cr2 shares faces with 2 Ti, and corners with 6 P. Through its 6 O, each Ti shares a face with 1 Cr, and corners with 6 P. Through its 4 O, each P shares corners with 1 Ni, 2 Cr and 3 Ti.", "No other structure of this formula was found to lie lower.", "The lowest calculated mixture of competing phases rests on the fitted energy of Ni, with which that metal's compounds are usually off by 0.1 eV for each of its atoms, and seldom by over 0.3. Alloys and other metal-rich compounds of Ni are left out in r²SCAN+U, and one of them might lower the mixture.", "The magnetic order is undecided, since the lowest states are too close to rank with confidence.", "Occupations of the d shells' natural orbitals, out of 1 for each spin, with U = 1 eV on Cr and 2.4 eV on Ni and 1.4 eV on Ti: Ni, majority 1.00 × 3, 0.99 × 2 and minority 1.00 × 2, 0.99, 0.12, 0.11; Cr1, majority 0.99, 0.98 × 2, 0.95, 0.19 and minority 0.13, 0.08, 0.04, 0.03 × 2; Cr2, majority 0.99 × 2, 0.98, 0.96, 0.19 and minority 0.13, 0.07, 0.03 × 2, 0.02; Ti1, majority 0.28, 0.26, 0.19, 0.18, 0.14 and minority 0.28, 0.26, 0.17, 0.16, 0.14. Other sites are left out.", "The electrons with a U may settle in several states, and this is the lowest that a search found in this cell. The orbitals with a U have less symmetry than the starting structure, and the atoms were free to follow.", "The band gap is direct, at Γ. Both edges of the gap belong to the majority spin. The valence bands are as high at the zone-boundary point k = (0.5, 0, 0), to within 0.01 eV. Here k is in the reciprocal axes of the conventional cell."]}, "run_times": {"relaxation_and_ground_state": ["The learned potential PET-OMat, first guess at the structure, which DFT may not use (36 atoms): 13 s on 4 vCPUs (Intel Xeon).", "r²SCAN+U single point (36 atoms, 3×3×3 k-mesh, spin-polarised): 36 s on 16 vCPUs (AMD EPYC).", "r²SCAN+U search for the lowest filling of the orbitals, 3 runs (36 atoms, spin-polarised, light settings): from 72 s (8 k-points) to 17 min (9 k-points) on 4 vCPUs (AMD EPYC), summing to 23 min.", "r²SCAN+U single point, 49 runs (spin-polarised): from 26 s (36 atoms, 3×3×3 k-mesh, light settings) to 4.1 min (72 atoms, 60 k-points) on 16 vCPUs (AMD EPYC), summing to 63 min.", "r²SCAN+U relaxation, 2 runs (36 atoms, spin-polarised): 2.8 min (50 k-points, 9 steps) and 4.1 min (48 k-points, 14 steps) on 16 vCPUs (AMD EPYC).", "r²SCAN+U single point with band energies, 2 runs (36 atoms, 120 k-points, spin-polarised): 2.1 min (bands at 22 k-points) and 5.0 min (bands at 230 k-points) on 16 vCPUs (AMD EPYC).", "Together these used 22 vCPU-hours."]}}